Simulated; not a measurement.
{"formula": "MgZrMn4", "space_group": "F-43m", "property": "plasma frequency and Fermi velocity", "method": {"name": "r²SCAN", "program": "The DFT code and BoltzTraP2 26.3.1", "known_error": "In our tests on 28 metals, its plasma frequencies missed the measured ones by 13% in the median and were mostly too high, most of all in the magnets Fe and FeSn, at 1.7 and 2.6 times the measured."}, "notes": ["BoltzTraP2 interpolated the bands from 655 irreducible k-points. The sums over the Fermi surface are at 300 K, without spin–orbit coupling, averaged over magnetic domains. The plasma frequency is Drude's, unscreened. All electrons are taken to have one mean free path λ, which isn't calculated. Correlations that make electrons heavier are left out.", "These are the figures of the magnetic order that is given, and can change much with that order.", "The remaining notes are on the crystal's structure and ground state.", "r²SCAN can give a metal moments that are too large, or that the real one lacks, and can choose the wrong order.", "r²SCAN's large moments on Mn made several metals' volumes over 5% too large in our tests."], "caution": "The crystal's structure or ground state is in some doubt; see the notes after the results.", "values": {"plasma_frequency_eV": 1.92, "rms_fermi_velocity_1e5_m_per_s": 1.84, "resistivity_times_mean_free_path_1e-16_ohm_m2": 26.3}, "structure": {"cell": {"a": 7.346}, "sites": [["Mg", "4a", 0, 0, 0], ["Zr", "4c", 0.25, 0.25, 0.25], ["Mn", "16e", 0.6248, 0.6248, 0.6248]], "relaxed_in": "r²SCAN", "starting_structure": "a calculated one from the Alexandria database"}, "ground_state": {"method": "r²SCAN", "program": "dft", "energy_above_hull_meV_per_atom": 71, "magnetic_order": "antiferromagnetic"}, "notes_on_the_results": {"notes": ["On their own k-mesh, these sums have 0.69 states per eV and atom at the Fermi level.", "The remaining notes are on the crystal's structure and ground state.", "In its magnetic order, a distortion strains the crystal by up to 0.5% and shifts atoms by up to 0.03 Å, which is averaged out in the structure that is given."]}, "run_times": {"this_property": ["r²SCAN single point with band energies, 8 runs (12 atoms, 490 k-points, spin-polarised): from 23 s (bands at 105 k-points) to 72 s (bands at 320 k-points) on 16 vCPUs (AMD EPYC), summing to 6.7 min.", "BoltzTraP2, band interpolation and Boltzmann transport, 4 runs (12 atoms): from 4 s (12 bands, 50 irreducible k-points) to 8 s (14 bands, 655 irreducible k-points) on 4 vCPUs, summing to 23 s.", "Together these used 1.8 vCPU-hours."]}}